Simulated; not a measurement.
{"molecule": "RuCp(CO)", "what": "How carbonyl(cyclopentadienyl)ruthenium ionises, takes up an electron and breaks into ions, in the gas", "formula": "C6H5ORu", "ligands": {"Cp": "cyclopentadienyl", "CO": "carbonyl"}, "about": "Each species is calculated as one molecule in vacuum, in its lowest form found. Molecules are chosen to fill series, and some have never been made.", "series": ["The ions of MCp(CO), in the gas", "The ions of Ru(CO)X, in the gas", "The ions of RuCp(CO)ₙ, in the gas", "Ions by the loss of Cp from MCp(CO), in the gas", "Ions by the loss of X from Ru(CO)X, in the gas", "Ions by the loss of Cp from RuCp(CO)ₙ, in the gas", "Ions by the loss of CO from MCp(CO), in the gas", "Ions by the loss of CO from Ru(CO)X, in the gas"], "method": {"program": "PySCF 2.15.1, with density fitting. Our own code converges most of its orbitals, by direct minimisation, moves the atoms, and does some of its sums in a faster order.", "structures": "Relaxed in ωB97X-D3(BJ) and def2-TZVP (def2-SVP on C and H past 12 atoms), with core potentials beyond Kr, and with diffuse s and p functions for an anion. Differences of its forces gave the harmonic vibrations. Hirshfeld's charges and spins rest on spherical, spin-restricted Hartree–Fock atoms in their ground configurations, with fractional fillings.", "search": "A neutral's shapes, conformers and spins were searched with the learned potential OrbMol-v2, and then with DFT. Each ion was relaxed in its likely spins, first in def2-SVP, from the neutral's structure, from forms that the potential proposed and, with up to 8 atoms, from stretched and bent ones. It's the lowest form that any start reached, even if its bonds changed. Other isomers weren't searched for, and may lie lower.", "energies": "Differences of single points on those structures, with all electrons and scalar relativity (X2C), in x2c-TZVPPall with diffuse s, p and d functions (on H, x2c-TZVPall with a diffuse s). Each electronic state is the lowest found in ωB97X-D3(BJ), and the other methods start from it. Open shells are unrestricted, and so is a singlet where that was found to lower it. The main method is ωB97M-V, whose VV10 term is added after convergence, and B2GP-PLYP is a double hybrid. Each species has the spin that is lowest in ωB97M-V, unless all three other functionals put another lower. PBE0, and r²SCAN more so, tend to spread a hole or an extra electron too widely, which makes such ions too stable. An anion counts only if it holds its electron, in ωB97M-V and at its own structure, since the energy of one that doesn't depends on the basis.", "CCSD(T)": "On BHandHLYP's determinant of the same state, in x2c-QZVPPall with diffuse s to f functions (on H, x2c-TZVPPall with diffuse s and p). The empty orbitals are cut to the natural ones with fillings over about 10⁻⁴, and MP2 adds the rest. The valence is correlated, with the outer core of groups 1 to 12 and the filled d shell of groups 13 and 14. It isn't extrapolated to a complete basis.", "shared_terms": "Every method's value includes the same spin–orbit shift, from two-component X2C with Boettger's screening, in a split-valence basis, with 30% exact and 70% non-collinear Slater exchange, whose spin part is scaled where a transition metal's spin would otherwise change. In tests that scaling itself lowered a state by up to 0.14 eV (2% of an ionisation energy), and which states had it isn't recorded. The shift can also miss much of a degenerate level's lowering, which matters most in small radicals of heavy metals. Adiabatic values and thresholds are for 0 K, with the same unscaled zero-point energies. Vertical ones have none. An affinity is positive where the anion lies below the neutral.", "neutrals_whose_search_was_refined_in_PBE0-D3(BJ)_in_dft": ["RuCp(CO)", "Cp", "RuCp", "CO"]}, "checks_against_measurements": ["On 24 measured vertical ionisation energies of transition metals' compounds (d⁰ and d¹⁰ halides and oxides, metallocenes and two carbonyls), ωB97M-V is off by a mean of 0.22 eV (2.3%), which passes the limit of 5% that was set beforehand, as do its trends. It had no case like this one, so this counts as unchecked.", "On 23 measured adiabatic ionisation energies of transition metals' compounds (small oxides, carbonyls, Cp compounds and three monofluorides), ωB97M-V is off by a mean of 0.22 eV (2.9%), which passes the limit of 5% that was set beforehand, as do its trends. It had no case like this one, so this counts as unchecked.", "On 36 measured adiabatic electron affinities of transition metals' compounds (mostly oxides and carbonyls, with only two halides), ωB97M-V is off by a mean of 0.20 eV (9.8%), which passes the limit of 12% that was set beforehand, as do its trends. It had no case like this one, so this counts as unchecked.", "On 14 measured vertical detachment energies (two thirds of them of metal halides' closed-shell anions), ωB97M-V is off by a mean of 0.13 eV (2.7%), but that is too few to judge. It gave no value for 1 more. Its mean signed error is -2.0%, and its largest is 0.22 eV. Its differences between related molecules are 17% off, and 5 of the 5 that are clearly not zero have the right sign. The other methods' mean errors are PBE0-D3(BJ) 11.1% on 14, r²SCAN-D4 15.0% on 14, B2GP-PLYP-D3(BJ) 5.4% on 14, CCSD(T) 1.2% on 14.", "On 16 measured thresholds of dissociative ionisation (of halomethanes, three hydrides and three carbonyls), ωB97M-V is off by a mean of 0.25 eV (2.1%), which passes the limit of 3% that was set beforehand, as do its trends. It had no case like this one, so this counts as unchecked.", "Vertical affinities and the other thresholds have no check of their own."], "check_of_the_search": "120 of these molecules, of up to 25 atoms, were drawn at random and calculated again from other starts, with twice the search. Of 63 main-group ones, 59 kept their ionisation energies and adiabatic affinity within 0.05 eV (about 0.5% of an ionisation energy), and in 1 a value changed by over 0.2 eV or only one search found the ion. Of 57 with a transition metal, 54 kept their ionisation energies and adiabatic affinity within 0.05 eV (about 0.5% of an ionisation energy), and in none a value changed by over 0.2 eV or only one search found the ion.", "check_in_a_second_code": "Psi4 1.11 repeated ωB97M-V's single points for 56 small molecules drawn at random, from its own first guess and with no search for the electronic state. Of 99 adiabatic ionisation energies and affinities, 88 agree within 0.02 eV (about 0.2% of an ionisation energy, or 1% of an affinity), and 9 differ by over 0.1 eV. In 8 of those Psi4's total energies are the higher, as they would be if it stopped in a higher state. The median difference is 0.3 meV. ", "doubts": ["Some of these results are doubtful; see the notes after them."], "ionisation": {"vertical_ionisation_energy": {"eV": {"ωB97M-V": 6.59, "PBE0-D3(BJ)": 6.67, "r²SCAN-D4": 6.69, "B2GP-PLYP-D3(BJ)": 6.52, "CCSD(T)": 6.54}, "agreement": "They agree on its sign, and span 0.17 eV (3% of ωB97M-V's).", "of_which_eV": {"spin–orbit": 0.0}}, "adiabatic_ionisation_energy": {"eV": {"ωB97M-V": 6.39, "PBE0-D3(BJ)": 6.5, "r²SCAN-D4": 6.59, "B2GP-PLYP-D3(BJ)": 6.37, "CCSD(T)": 6.37}, "agreement": "They agree on its sign, and span 0.22 eV (3% of ωB97M-V's).", "of_which_eV": {"zero-point": 0.05, "spin–orbit": 0.0}}, "the_ion's_relaxation_from_the_neutral's_structure_in_ωB97M-V_eV": -0.25, "the_orbital_that_is_emptied_in_ωB97M-V": {"percent_on": {"Ru 4d": 52, "C 2p": 41, "O 2p": 4}, "rms_radius_Å": 1.8, "without_that_electron_it_is_a": "singlet"}}, "attachment": {"vertical_electron_affinity": {"eV": {"ωB97M-V": 0.83, "PBE0-D3(BJ)": 0.93, "r²SCAN-D4": 1.05, "B2GP-PLYP-D3(BJ)": 1.1, "CCSD(T)": 1.04}, "agreement": "They agree on its sign, and span 0.27 eV (33% of ωB97M-V's).", "of_which_eV": {"spin–orbit": 0.0}}, "adiabatic_electron_affinity": {"eV": {"ωB97M-V": 1.09, "PBE0-D3(BJ)": 1.2, "r²SCAN-D4": 1.34, "B2GP-PLYP-D3(BJ)": 1.39, "CCSD(T)": 1.29}, "agreement": "They agree on its sign, and span 0.30 eV (28% of ωB97M-V's).", "of_which_eV": {"zero-point": 0.06, "spin–orbit": 0.0}}, "anion's_vertical_detachment_energy": {"eV": {"ωB97M-V": 1.31, "PBE0-D3(BJ)": 1.38, "r²SCAN-D4": 1.49, "B2GP-PLYP-D3(BJ)": 1.63, "CCSD(T)": 1.52}, "agreement": "They agree on its sign, and span 0.32 eV (24% of ωB97M-V's).", "of_which_eV": {"spin–orbit": -0.01}}, "the_ion's_relaxation_from_the_neutral's_structure_in_ωB97M-V_eV": -0.21, "the_extra_electron's_orbital_in_the_relaxed_anion_in_ωB97M-V": {"percent_on": {"Ru 4d": 36, "Ru 5s": 33, "C 2p": 22, "beyond the free atoms' filled and partly filled shells": 5}, "rms_radius_Å": 2.0, "without_that_electron_it_is_a": "doublet"}}, "breaking": {"a_threshold_is": "The least energy that an electron has to bring, for two parts at rest in their lowest forms. An ion can appear later than that, since no barrier or rate of breaking is calculated, and attachment happens only at the molecule's resonances, which aren't calculated either. A negative threshold means that the step gives out energy. To break a bond into neutrals or an ion pair, an electron usually has to excite the molecule first, which can take several eV more than the energy given. Only the breaks that are listed were calculated, and another, such as one within a ligand or the loss of H2 or HX, may need less.", "breaks": [{"parts": [{"species": "Ru(CO)", "name": "carbonylruthenium", "spins": {"Ru(CO)": "triplet", "Ru(CO)⁺": "quartet", "Ru(CO)⁻": "doublet"}, "in_ωB97M-V_eV": {"adiabatic ionisation energy": 7.4, "adiabatic electron affinity": 0.92}}, {"species": "Cp", "name": "cyclopentadienyl radical", "spins": {"Cp": "doublet", "Cp⁺": "triplet", "Cp⁻": "singlet"}, "in_ωB97M-V_eV": {"adiabatic ionisation energy": 8.32, "adiabatic electron affinity": 1.78}}], "thresholds": [{"bond dissociation energy at 0 K": "RuCp(CO) → Ru(CO) + Cp", "eV": {"ωB97M-V": 3.56, "PBE0-D3(BJ)": 3.48, "r²SCAN-D4": 3.49, "B2GP-PLYP-D3(BJ)": 3.74, "CCSD(T)": 3.83}, "agreement": "They agree on its sign, and span 0.35 eV (10% of ωB97M-V's).", "of_which_eV": {"zero-point": -0.18, "spin–orbit": -0.02}}, {"dissociative ionisation": "e⁻ + RuCp(CO) → Ru(CO)⁺ + Cp + 2 e⁻", "eV": {"ωB97M-V": 10.96, "PBE0-D3(BJ)": 11.06, "r²SCAN-D4": 11.29, "B2GP-PLYP-D3(BJ)": 11.43, "CCSD(T)": 11.36}, "agreement": "They agree on its sign, and span 0.47 eV (4% of ωB97M-V's).", "of_which_eV": {"zero-point": -0.18, "spin–orbit": -0.01}, "dissociation_energy_of_RuCp(CO)⁺_into_these_in_ωB97M-V_eV": 4.57}, {"dissociative ionisation": "e⁻ + RuCp(CO) → Ru(CO) + Cp⁺ + 2 e⁻", "eV": {"ωB97M-V": 11.88, "PBE0-D3(BJ)": 11.72, "r²SCAN-D4": 11.69, "B2GP-PLYP-D3(BJ)": 11.92, "CCSD(T)": 12.22}, "agreement": "They agree on its sign, and span 0.53 eV (4% of ωB97M-V's).", "of_which_eV": {"zero-point": -0.1, "spin–orbit": -0.02}, "dissociation_energy_of_RuCp(CO)⁺_into_these_in_ωB97M-V_eV": 5.49}, {"dissociative attachment": "e⁻ + RuCp(CO) → Ru(CO)⁻ + Cp", "eV": {"ωB97M-V": 2.65, "PBE0-D3(BJ)": 2.44, "r²SCAN-D4": 2.3, "B2GP-PLYP-D3(BJ)": 2.67, "CCSD(T)": 2.5}, "agreement": "They agree on its sign, and span 0.37 eV (14% of ωB97M-V's).", "of_which_eV": {"zero-point": -0.18, "spin–orbit": -0.03}, "dissociation_energy_of_RuCp(CO)⁻_into_these_in_ωB97M-V_eV": 3.74}, {"dissociative attachment": "e⁻ + RuCp(CO) → Ru(CO) + Cp⁻", "eV": {"ωB97M-V": 1.78, "PBE0-D3(BJ)": 1.74, "r²SCAN-D4": 1.81, "B2GP-PLYP-D3(BJ)": 1.9, "CCSD(T)": 2.02}, "agreement": "They agree on its sign, and span 0.28 eV (16% of ωB97M-V's).", "of_which_eV": {"zero-point": -0.17, "spin–orbit": -0.02}, "dissociation_energy_of_RuCp(CO)⁻_into_these_in_ωB97M-V_eV": 2.87}, {"ion pair": "e⁻ + RuCp(CO) → Ru(CO)⁺ + Cp⁻ + e⁻", "eV": {"ωB97M-V": 9.18, "PBE0-D3(BJ)": 9.33, "r²SCAN-D4": 9.6, "B2GP-PLYP-D3(BJ)": 9.59, "CCSD(T)": 9.55}, "agreement": "They agree on its sign, and span 0.42 eV (5% of ωB97M-V's).", "of_which_eV": {"zero-point": -0.18, "spin–orbit": -0.01}}]}, {"parts": [{"species": "RuCp", "name": "(cyclopentadienyl)ruthenium", "spins": {"RuCp": "doublet", "RuCp⁺": "singlet", "RuCp⁻": "quintet"}, "in_ωB97M-V_eV": {"adiabatic ionisation energy": 5.74, "adiabatic electron affinity": 0.48}}, {"species": "CO", "name": "carbon monoxide", "spins": {"CO": "singlet", "CO⁺": "doublet"}, "in_ωB97M-V_eV": {"adiabatic ionisation energy": 14.21}, "notes": ["No form of CO⁻ was found that holds its electron and lies less than 1 eV above CO, in ωB97X-D3(BJ) and without zero-point energy."]}], "thresholds": [{"bond dissociation energy at 0 K": "RuCp(CO) → RuCp + CO", "eV": {"ωB97M-V": 2.14, "PBE0-D3(BJ)": 2.51, "r²SCAN-D4": 2.8, "B2GP-PLYP-D3(BJ)": 2.48, "CCSD(T)": 2.34}, "agreement": "They agree on its sign, and span 0.66 eV (31% of ωB97M-V's).", "of_which_eV": {"zero-point": -0.15, "spin–orbit": -0.02}}, {"dissociative ionisation": "e⁻ + RuCp(CO) → RuCp⁺ + CO + 2 e⁻", "eV": {"ωB97M-V": 7.88, "PBE0-D3(BJ)": 8.24, "r²SCAN-D4": 8.54, "B2GP-PLYP-D3(BJ)": 8.08, "CCSD(T)": 7.99}, "agreement": "They agree on its sign, and span 0.66 eV (8% of ωB97M-V's).", "of_which_eV": {"zero-point": -0.04, "spin–orbit": 0.0}, "dissociation_energy_of_RuCp(CO)⁺_into_these_in_ωB97M-V_eV": 1.49}, {"dissociative ionisation": "e⁻ + RuCp(CO) → RuCp + CO⁺ + 2 e⁻", "eV": {"ωB97M-V": 16.36, "PBE0-D3(BJ)": 16.49, "r²SCAN-D4": 16.63, "B2GP-PLYP-D3(BJ)": 16.51, "CCSD(T)": 16.34}, "agreement": "They agree on its sign, and span 0.29 eV (2% of ωB97M-V's).", "of_which_eV": {"zero-point": -0.14, "spin–orbit": -0.02}, "dissociation_energy_of_RuCp(CO)⁺_into_these_in_ωB97M-V_eV": 9.97}, {"dissociative attachment": "e⁻ + RuCp(CO) → RuCp⁻ + CO", "eV": {"ωB97M-V": 1.67, "PBE0-D3(BJ)": 1.96, "r²SCAN-D4": 2.1, "B2GP-PLYP-D3(BJ)": 2.09, "CCSD(T)": 1.79}, "agreement": "They agree on its sign, and span 0.43 eV (26% of ωB97M-V's).", "of_which_eV": {"zero-point": -0.16, "spin–orbit": -0.02}, "dissociation_energy_of_RuCp(CO)⁻_into_these_in_ωB97M-V_eV": 2.76}, {"ion pair": "e⁻ + RuCp(CO) → RuCp⁻ + CO⁺ + e⁻", "eV": {"ωB97M-V": 15.88, "PBE0-D3(BJ)": 15.93, "r²SCAN-D4": 15.94, "B2GP-PLYP-D3(BJ)": 16.11, "CCSD(T)": 15.79}, "agreement": "They agree on its sign, and span 0.32 eV (2% of ωB97M-V's).", "of_which_eV": {"zero-point": -0.16, "spin–orbit": -0.02}}]}], "notes": ["In ωB97M-V the lowest dissociative ionisation here is e⁻ + RuCp(CO) → RuCp⁺ + CO + 2 e⁻, at 7.88 eV. It's the lowest in the other methods too.", "In ωB97M-V the lowest dissociative attachment here is e⁻ + RuCp(CO) → RuCp⁻ + CO, at 1.67 eV. Another is lower in PBE0-D3(BJ), r²SCAN-D4 and B2GP-PLYP-D3(BJ)."]}, "structures": [{"species": "RuCp(CO)", "spin": "doublet", "⟨S²⟩_in_ωB97M-V": 0.76, "in_ωB97X-D3(BJ)": {"parts": [{"part": "Ru", "count": 1, "Hirshfeld_charge_e": 0.27, "Hirshfeld_spin": 0.74}, {"part": "Cp", "count": 1, "distances_Å": {"Ru–C": [2.149, 2.152, 2.234, 2.237, 2.24]}, "Hirshfeld_charge_e": -0.11, "Hirshfeld_spin": 0.14}, {"part": "CO", "count": 1, "distances_Å": {"Ru–C": 1.871}, "Hirshfeld_charge_e": -0.16, "Hirshfeld_spin": 0.12}], "angles_degrees": {"C–Ru–Cp": [128]}, "zero_point_energy_eV": 2.522, "atoms_Å": "Ru 0.000 0.000 0.000; C 0.099 -2.079 0.547; C -0.932 -1.880 -0.460; C -0.295 -1.467 -1.664; C 1.107 -1.352 -1.392; C 1.356 -1.783 -0.049; H -0.061 -2.451 1.558; H -1.995 -2.080 -0.332; H -0.788 -1.251 -2.611; H 1.868 -1.044 -2.109; H 2.329 -1.844 0.438; C -1.202 0.577 1.312; O -1.979 0.811 2.132"}}, {"species": "RuCp(CO)⁺", "spin": "singlet", "spins_relaxed": ["singlet", "triplet", "quintet"], "starts_relaxed": {"by the learned potential": 32, "by DFT": 4}, "in_ωB97X-D3(BJ)": {"parts": [{"part": "Ru", "count": 1, "Hirshfeld_charge_e": 0.52}, {"part": "Cp", "count": 1, "distances_Å": {"Ru–C": [2.104, 2.104, 2.105, 2.189, 2.19]}, "Hirshfeld_charge_e": 0.38}, {"part": "CO", "count": 1, "distances_Å": {"Ru–C": 1.973}, "Hirshfeld_charge_e": 0.1}], "angles_degrees": {"C–Ru–Cp": [125]}, "zero_point_energy_eV": 2.568, "atoms_Å": "Ru 0.000 0.000 0.000; C 0.007 -2.073 0.365; C -1.112 -1.725 -0.461; C -0.604 -1.135 -1.666; C 0.838 -1.216 -1.616; C 1.209 -1.785 -0.384; H -0.041 -2.527 1.356; H -2.164 -1.852 -0.203; H -1.198 -0.752 -2.497; H 1.521 -0.835 -2.377; H 2.229 -1.925 -0.023; C -1.602 0.808 0.819; O -2.597 1.132 1.244"}}, {"species": "RuCp(CO)⁻", "spin": "triplet", "⟨S²⟩_in_ωB97M-V": 2.01, "spins_relaxed": ["singlet", "triplet", "quintet"], "electronic_energies_of_other_low_spins_over_this_one_eV": {"singlet": {"ωB97M-V": 0.18, "PBE0-D3(BJ)": 0.16, "r²SCAN-D4": 0.16, "B2GP-PLYP-D3(BJ)": 0.14, "note": "This is a mixture of spins (⟨S²⟩ is 0.82 in ωB97M-V), so the pure singlet's gap may differ much. It's probably about twice as large."}}, "starts_relaxed": {"by the learned potential": 44, "by DFT": 5}, "in_ωB97X-D3(BJ)": {"parts": [{"part": "Ru", "count": 1, "Hirshfeld_charge_e": -0.01, "Hirshfeld_spin": 1.61}, {"part": "Cp", "count": 1, "distances_Å": {"Ru–C": [2.254, 2.287, 2.306, 2.323, 2.335]}, "Hirshfeld_charge_e": -0.56, "Hirshfeld_spin": 0.21}, {"part": "CO", "count": 1, "distances_Å": {"Ru–C": 1.818}, "Hirshfeld_charge_e": -0.44, "Hirshfeld_spin": 0.18}], "angles_degrees": {"C–Ru–Cp": [137]}, "zero_point_energy_eV": 2.467, "atoms_Å": "Ru 0.000 0.000 0.000; C 1.177 -0.985 -1.760; C 1.420 -1.745 -0.580; C 0.171 -2.277 -0.122; C -0.840 -1.822 -1.027; C -0.220 -1.033 -2.050; H 1.931 -0.450 -2.339; H 2.392 -1.901 -0.111; H 0.024 -2.939 0.731; H -1.903 -2.061 -0.967; H -0.718 -0.574 -2.904; C -1.444 0.837 0.719; O -2.459 1.278 1.128"}}], "notes_on_the_results": {"doubts": ["ωB97M-V is 0.40 eV from CCSD(T) for e⁻ + RuCp(CO) → Ru(CO)⁺ + Cp + 2 e⁻ (and over 0.35 eV for 1 more threshold), so the main value is unsure.", "CCSD(T) is unsure, since its triples move it by 0.87 eV for e⁻ + RuCp(CO) → Ru(CO)⁺ + Cp + 2 e⁻ (and over 0.6 eV for 1 more threshold).", "In the reference determinant of CCSD(T), Ru(CO)⁻ is a mixture of spins (⟨S²⟩ is 1.14, against 0.75 for a pure doublet), which makes CCSD(T) and B2GP-PLYP-D3(BJ) less sure.", "The methods disagree on the spin of RuCp⁻: the triplet is lower in B2GP-PLYP-D3(BJ), by up to 0.09 eV. The relaxed RuCp⁻ is taken as the quintet in every method.", "The methods disagree on the spin of RuCp⁻: in CCSD(T) the triplet, at the neutral's structure, is 0.06 eV below the relaxed quintet that is given, in electronic energy.", "In the reference determinant of B2GP-PLYP-D3(BJ), RuCp(CO) at the anion's structure is a mixture of spins (⟨S²⟩ is 1.00, against 0.75 for a pure doublet), which makes B2GP-PLYP-D3(BJ) less sure."]}, "run_times": ["ωB97X-D3(BJ) relaxations of a neutral species, with its vibrations, and its single points in four functionals and with spin–orbit coupling, and its ions at that structure, its Hartree–Fock orbitals and its dipole in small fields, in PySCF, 2 runs (11 to 13 atoms): 1,457 to 1,467 s each on 8 vCPUs (AMD EPYC, Intel Xeon).", "CCSD(T) in a quadruple-zeta basis, in PySCF, 6 runs (13 atoms): 735 to 9,115 s each on 32 vCPUs (AMD EPYC).", "search over the ions' shapes, conformers and spins, with the learned potential OrbMol-v2, 4 runs (3 to 13 atoms): 22 to 102 s each on 4 vCPUs (AMD EPYC).", "ωB97X-D3(BJ) relaxations of a cation, with its vibrations, and its single points in four functionals and with spin–orbit coupling, in PySCF, 2 runs (11 to 13 atoms): 508 to 1,057 s each on 8 vCPUs (AMD EPYC).", "ωB97X-D3(BJ) relaxations of an anion, with its vibrations, and its single points in four functionals and with spin–orbit coupling, in PySCF, 2 runs (11 to 13 atoms): 1,809 to 2,615 s each on 8 vCPUs (AMD EPYC).", "search over shapes, conformers and spins, with the learned potential OrbMol-v2 (3 atoms): 12 s on 4 vCPUs (AMD EPYC).", "ωB97X-D3(BJ) relaxations of a neutral species, with its vibrations, and its single points in four functionals and with spin–orbit coupling, and its ions at that structure, its Hartree–Fock orbitals and its dipole in small fields, in PySCF, 3 runs (2 to 10 atoms): 21 to 519 s each on 4 vCPUs (AMD EPYC).", "CCSD(T) in a quadruple-zeta basis, in PySCF, 6 runs (3 to 10 atoms): 122 to 487 s each on 8 vCPUs (AMD EPYC, Intel Xeon).", "ωB97X-D3(BJ) relaxations of a cation, with its vibrations, and its single points in four functionals and with spin–orbit coupling, in PySCF, 3 runs (2 to 10 atoms): 26 to 537 s each on 4 vCPUs (AMD EPYC, Intel Xeon).", "ωB97X-D3(BJ) relaxations of an anion, with its vibrations, and its single points in four functionals and with spin–orbit coupling, in PySCF, 2 runs (3 to 10 atoms): 441 to 444 s each on 4 vCPUs (AMD EPYC).", "CCSD(T) in a quadruple-zeta basis, in PySCF, 6 runs (11 atoms): 321 to 4,372 s each on 16 vCPUs (AMD EPYC).", "CCSD(T) in a quadruple-zeta basis, in PySCF, 2 runs (2 atoms): 7 to 11 s each on 4 vCPUs (AMD EPYC).", "ωB97X-D3(BJ) relaxations of an anion, in PySCF (2 atoms): 14 s on 4 vCPUs (AMD EPYC)."]}